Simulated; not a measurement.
{"formula": "Sc2VCo5B2", "space_group": "P4/mbm", "property": "a calculation that gave no result", "of": {"calculation": "magnetocrystalline anisotropy", "settings": {"functional": "r2SCAN", "self-consistent": false}}, "method": {"name": "magnetocrystalline anisotropy, for the crystal as relaxed in r²SCAN", "program": "dft"}, "notes": ["The remaining notes are on the crystal's structure and ground state.", "r²SCAN puts the magnetic metals Cr, Fe and Co too low in energy beside many of their compounds, so one that has been made can seem unstable, most of all where that element is among its competing phases.", "r²SCAN can give a metal moments that are too large, or that the real one lacks, and can choose the wrong order."], "caution": "The crystal's structure or ground state is in some doubt; see the notes after the results.", "structure": {"cell": {"a": 8.743, "c": 2.92}, "sites": [["Sc", "4g", 0.1766, 0.6766, 0], ["V", "2a", 0, 0, 0], ["Co", "2c", 0, 0.5, 0.5], ["Co", "8j", 0.0676, 0.22, 0.5], ["B", "4g", 0.3799, 0.8799, 0]], "relaxed_in": "r²SCAN", "starting_structure": "a calculated one from the Alexandria database"}, "ground_state": {"method": "r²SCAN", "program": "dft", "energy_above_hull_meV_per_atom": 45, "magnetic_order": "ferrimagnetic", "kind_of_order_is_decided_in_this_method": false}, "notes_on_the_results": {"notes": ["The anisotropy is not settled, since the spins' response to spin–orbit coupling comes out unstable. An unstable response may be the method's fault, or the calculated collinear order may be no minimum.", "The remaining notes are on the crystal's structure and ground state.", "The magnetic order is undecided, since the lowest states are too close to rank with confidence."]}, "run_times": {"this_calculation": ["r²SCAN single point with force-theorem magnetic anisotropy, stopped by an error, 3 runs (20 atoms, 162 k-points, spin-polarised): 82 s to 3.8 min each on 16 vCPUs (Intel Xeon), summing to 7.3 min."]}}